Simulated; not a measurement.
{"what": "Decomposition of NO in the gas", "formula": "NO", "about": "The first step by which one uncharged molecule falls into two, in the gas, which competes with atomic layer deposition. Routes of several steps, chains of radicals, reactions between molecules and those on surfaces weren't searched, and any of them can be far faster. The molecule is a precursor, a co-reactant or a possible by-product of a cycle that deposits a conductor, and may never have been made. Formulas show which atoms are joined, and no multiple bonds.", "method": {"program": "The DFT code, in Gaussian basis sets, with all electrons and scalar relativity (X2C), but for the values that are marked as in plane waves.", "search": "The learned potential OrbMol-v2 searched each species' shapes, conformers and spins. It also ranked the breaking of every bond outside a ring, and the usual eliminations, in which an atom or group moves through a ring of up to six to another that then leaves. It sought the saddles of up to six with low products. DFT followed the loss of each ligand from a metal, and what the potential found likeliest of the rest. Retro-ene steps, those that break two bonds of a ring, and most within one alkyl group weren't searched.", "structures": "The lowest few forms of each low spin, and the saddles, were relaxed in PBE0-D3(BJ), which also gave the harmonic vibrations. That used x2c-TZVPPall on C and H, and the energies' basis on other atoms.", "energies": "Single points on those structures, each with a search for lower electronic states, in x2c-TZVPPall (quadruple zeta from K on) with added diffuse functions, and with no counterpoise correction. Open shells are unrestricted, and so is a singlet where that lowers it. Each species has the spin that is lowest in ωB97M-V, which is the main method, and a saddle has the molecule's. ωB97M(2) is a double hybrid, which can fail badly for a partly filled d shell.", "CCSD(T)": "On restricted Hartree–Fock orbitals, in x2c-TZVPPall, plus MP2's change on going to x2c-QZVPPall with added diffuse functions. Hf to Hg instead have cc-pwCVTZ-PP and cc-pwCVQZ-PP, with core potentials. The valence is correlated, with any shells just under it. It isn't extrapolated to a complete basis.", "plane_waves": "Four functionals that are used on metals' surfaces are shown for comparison, and enter no rate. They are PAW single points on the same structures and spins, with 10 Å or more between periodic images, and cutoffs centred on 510 or 570 eV. RPBE has no dispersion, and optB88-vdW is close kin to rev-vdW-DF2, so their agreement shows little.", "thermal_terms": "An ideal gas of rigid rotors with unscaled harmonic vibrations, in one conformer. The entropy of modes under about 100 cm⁻¹ is damped by Grimme's formula. All the methods share these terms, and the spin–orbit shift.", "charges_and_bond_orders": "Intrinsic charges come from the DFT code's own form of intrinsic atomic orbitals, and bond orders are Wiberg–Mayer indices in similar orbitals.", "rates": "A channel with a saddle has transition-state theory's rate, with no tunnelling. One without is a rough ceiling, as no path was calculated: the equilibrium constant, times the rate at which its products would rejoin at every collision of hard spheres 5 Å across. That ceiling and kT/h cap every channel. A barrier to rejoining, a change of spin or the need to line up can make the real rate lower by powers of ten. Each is then slowed to 100 Pa of N2 by Lindemann and Hinshelwood's formula, with strong collisions and harmonic states. They're forward rates alone, and an error of 10 kJ/mol changes one 8-fold at 300 °C. The shared entropies' error can be tenfold too, and isn't in the spread."}, "check_against_measurements": "On 36 measured main-group bond enthalpies (nearly all to H, halogens or alkyls, and none of them to Ga or In), ωB97M-V is off by a mean of 10 kJ/mol (3.1%), and passes the marks that were set beforehand. Those had too few cases like this molecule's fastest channel to check it. Against 5 measured rates of silanes' and aluminium alkyls' eliminations at high pressure, the rates were off by a mean factor of 18.1 in ωB97M-V, 19.8 in PBE0-D3(BJ) and 86.0 in r²SCAN-D4. As free-energy barriers, in ωB97M-V, 8 differences between them of over 0.2 eV (0.68 on average) were 29% off, and 100% had the right sign. So ωB97M-V missed our pass mark (tenfold, with differences under 50% off and 85% right in sign). No transition metal's rate was checked, nor the slowing at low pressure.", "searched": {"starts_of_the_molecule": 8, "channels_ranked_by_the_learned_potential": 1, "saddles_sought": 0, "saddles_that_it_found": 0}, "doubts": ["Some of these results are doubtful; see the notes after them."], "channels": [{"reaction": "NO → N + O", "how": "a covalent bond breaks", "products_less_the_molecule": {"enthalpy_at_298_K_kJ_per_mol": {"ωB97M-V": 637.2, "PBE0-D3(BJ)": 632.7, "r²SCAN-D4": 627.1, "ωB97M(2)": 625.5, "CCSD(T)": 611.5}, "agreement": "They agree on its sign, and span 26 kJ/mol, or 4% of ωB97M-V's.", "the_same_in_plane_waves": {"rev-vdW-DF2": 694.2, "r²SCAN+rVV10": 632.3, "optB88-vdW": 679.0, "RPBE": 668.0}, "spin–orbit_shift_within_those_kJ_per_mol (only degenerate radicals' and atoms' first-order lowering)": -0.2, "PBE0-D3(BJ)_entropy_at_298_K_and_1_bar_J_per_mol_K": 104}, "ceiling_on_the_forward_rate_at_300_°C": {"log10_per_s_in_100_Pa_of_N2": {"ωB97M-V": -50.8, "PBE0-D3(BJ)": -50.4, "r²SCAN-D4": -49.8, "ωB97M(2)": -49.7, "CCSD(T)": -48.4}, "in_ωB97M-V": {"at_high_pressure": {"log10_per_s": -42.4, "Arrhenius_energy_kJ_per_mol": 638, "log10_of_the_prefactor_per_s": 15.7}, "log10_of_the_share_of_10_Pa_of_this_reactant_that_this_step_alone_would_split_at_equilibrium": -24.3}}}], "these_channels_together": {"conditions": "10 Pa of the vapour in 100 Pa of N2. In ωB97M-V at 300 °C the fastest is NO → N + O, which has only a ceiling. It's for single molecules, with no oligomer counted.", "fastest_of_them_at_300_°C": "the same in every method", "log10_of_the_ceiling_on_the_forward_rate_per_s": {"100 °C": {"ωB97M-V": -81.6, "PBE0-D3(BJ)": -81.0, "r²SCAN-D4": -80.2, "ωB97M(2)": -80.0, "CCSD(T)": -78.0}, "200 °C": {"ωB97M-V": -62.9, "PBE0-D3(BJ)": -62.4, "r²SCAN-D4": -61.8, "ωB97M(2)": -61.6, "CCSD(T)": -60.1}, "300 °C": {"ωB97M-V": -50.8, "PBE0-D3(BJ)": -50.4, "r²SCAN-D4": -49.8, "ωB97M(2)": -49.7, "CCSD(T)": -48.4}, "400 °C": {"ωB97M-V": -42.2, "PBE0-D3(BJ)": -41.9, "r²SCAN-D4": -41.4, "ωB97M(2)": -41.3, "CCSD(T)": -40.2}}, "spread_across_methods_in_powers_of_ten": {"100 °C": 3.6, "200 °C": 2.8, "300 °C": 2.3, "400 °C": 2.0}, "°C_at_which_the_ceiling_on_the_forward_rate_reaches_0.01_per_s": {"ωB97M-V": "over 800", "PBE0-D3(BJ)": "over 800", "r²SCAN-D4": "over 800", "ωB97M(2)": "over 800", "CCSD(T)": "over 800"}, "°C_at_which_NO → N + O_alone_would_split_1%_of_10_Pa_of_its_reactant_at_equilibrium": {"ωB97M-V": "over 800", "PBE0-D3(BJ)": "over 800", "r²SCAN-D4": "over 800", "ωB97M(2)": "over 800", "CCSD(T)": "over 800"}}, "species": [{"species": "NO", "spin_in_ωB97M-V": "doublet", "in_PBE0-D3(BJ)": {"bond_lengths_Å": {"N–O": [1.14]}, "dipole_moment_D": 0.15, "highest_filled_level_eV": -6.28, "orbital_gap_eV": 3.62, "zero_point_energy_kJ_per_mol": 12.1, "entropy_at_298_K_J_per_mol_K": 211, "atoms_Å": "N 0.000 0.000 0.000; O 0.820 0.789 -0.053"}}, {"species": "N", "spin_in_ωB97M-V": "quartet"}, {"species": "O", "spin_in_ωB97M-V": "triplet", "other_low_spins'_electronic_energies_over_it_kJ_per_mol": {"broken-symmetry singlet": {"ωB97M-V": 85.8, "PBE0-D3(BJ)": 72.3, "r²SCAN-D4": 61.5, "ωB97M(2)": 87.5}}}], "relaxed_again_in_plane_waves": {"method": "From the same search, relaxed in rev-vdW-DF2 with the spin held, and with vibrations by finite differences. Its entropy is harmonic, at 1 bar, with softer modes raised to 50 cm⁻¹.", "species": [{"species": "NO", "in_rev-vdW-DF2": {"spin": "doublet", "entropy_at_298_K_J_per_mol_K": 205, "wavenumbers_cm⁻¹_(imaginary_as_negative)": "1880"}}]}, "notes_on_the_results": {"doubts": ["ωB97M-V's energy of NO → N + O is 26 kJ/mol above CCSD(T)'s 620 (both electronic), so the main value is unsure."]}, "run_times": ["search over shapes, conformers and spins, with the learned potential OrbMol-v2 (2 atoms): 8 s on 4 vCPUs (Intel Xeon).", "rev-vdW-DF2 relaxations and vibrations in plane waves, in the DFT code (2 atoms): 84 s on 8 vCPUs (AMD EPYC).", "single points in four functionals in plane waves, in the DFT code, 4 runs (1 to 2 atoms): 39 to 61 s each on 8 vCPUs (AMD EPYC).", "PBE0-D3(BJ) relaxations and vibrations, in the DFT code, 3 runs (1 to 2 atoms): 7 to 11 s each on 4 vCPUs (AMD EPYC).", "single points in four functionals, with PBE0's charges and bond orders, in the DFT code, 4 runs (1 to 2 atoms): 4 to 10 s each on 4 vCPUs (AMD EPYC).", "survey of the ways to fall apart, with the learned potential OrbMol-v2 (2 atoms): 19 s on 4 vCPUs (AMD EPYC).", "CCSD(T) in a triple-zeta basis, and MP2 in a quadruple-zeta one, in the DFT code, 3 runs (1 to 2 atoms): 3 to 7 s each on 4 vCPUs (AMD EPYC)."]}